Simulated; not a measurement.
{"formula": "CuAs2O4", "space_group": "P4_2/mbc", "property": "relaxed structure and ground state", "method": {"name": "r²SCAN", "program": "dft", "in_general": "The crystal is relaxed with density functional theory in a plane-wave PAW code, using r²SCAN, a meta-GGA functional, with spin. DFT starts from a learned potential's guess (PET-MAD or PET-OMat) where that lies near the starting structure, and from the starting structure too where the guess goes far. A few collinear magnetic orders are tried wherever a moment survives, and the relaxation keeps the starting symmetry unless such an order lowers it. All this is at 0 K, for perfectly ordered crystals, without zero-point energy, spin–orbit coupling, a Hubbard U or long-range dispersion forces.", "caveats": ["r²SCAN binds monovalent Cu in oxides too weakly against divalent Cu and the metal, by about 0.1 eV for each Cu atom in our test against measurement. So it makes Cu₂O unstable against CuO and Cu, though the real one is stable."]}, "notes": ["r²SCAN binds monovalent Cu in oxides too weakly against divalent Cu and the metal, by about 0.1 eV for each Cu atom in our test against measurement. So it makes Cu₂O unstable against CuO and Cu, though the real one is stable."], "structure": {"cell": {"a": 8.683, "c": 5.543}, "sites": [["Cu", "4d", 0, 0.5, 0.25], ["As", "8h", 0.1587, 0.2035, 0], ["O", "8g", 0.2047, 0.7047, 0.25], ["O", "8h", 0.1222, 0.4039, 0]], "relaxed_in": "r²SCAN", "starting_structure": "a measured one from the Crystallography Open Database", "before_relaxation": {"space_group": "P4_2/mbc", "cell": {"a": 8.592, "c": 5.573}, "sites": [["Cu", "4d", 0, 0.5, 0.25], ["As", "8h", 0.1613, 0.2008, 0], ["O", "8g", 0.2034, 0.7034, 0.25], ["O", "8h", 0.1246, 0.4029, 0]]}}, "values": {"volume_Å3_per_atom": 14.93, "density_g_per_cm3": 4.41, "formation_energy_eV_per_atom": -1.13, "cohesive_energy_eV_per_atom": 4.13, "band_gap_eV": 1.63, "least_direct_gap_eV": 1.84, "magnetic_order": "ferromagnetic", "net_spin_moment_μB_per_formula_unit": 1.0, "largest_atomic_spin_moment_μB": 0.69}, "measured": ["Measured at an unlisted temperature: a = 8.592 Å and c = 5.573 Å (Pertlik, Mineralogy and Petrology, 1975; COD 9009582). The relaxed volume is 1.6% larger. In the measured cell, the relaxed fractional coordinates put every atom within 0.04 Å of its measured place."], "notes_on_the_results": {"notes": ["Relaxed CuAs₂O₄: space group P4_2/mbc, 28 atoms in the primitive cell, 14.93 Å³ per atom, 4.41 g/cm³", "Neighbours: Cu has 6 O (4 at 1.93 and 2 at 2.51 Å). As has 3 O (1 at 1.77 and 2 at 1.82 Å) [AsO₃ trigonal pyramid]. O1 has 2 As at 1.82 Å (126° apart) and 1 Cu at 2.51 Å. O2 has 1 As at 1.77 Å and 2 Cu at 1.93 Å. The shortest Cu–Cu distance is 2.77 Å.", "Formation energy: −1.130 eV per atom, from fcc Cu (space group Fm-3m), black As (space group Cmce, not its usual form) and O₂ molecules.", "Magnetism: ferromagnetic, with a net moment of 1.00 μB per formula unit (μ₀M = 0.112 T). The moments within atomic spheres, whose radii are about 0.4 of each atom's shortest bond and so grow with it, are Cu 0.69, O2 0.13 μB.", "This is the lowest state found from 11 collinear starts. On the structure relaxed from parallel spins, rougher runs with fewer k-points give the states these energies in meV per Cu, by the share of Cu–Cu pairs that are opposed: parallel, 0; none at 2.77 Å and half at 6.14 Å, +1.0; none at 2.77 Å and all at 6.14 Å, +2.0; half at 2.77 Å and half at 6.14 Å, +3.4; all at 2.77 Å and all at 6.14 Å, +10.4. With the full k-points, and relaxed only where that promised a gain, the best other state lies 1.0 meV per Cu higher. The list leaves out further states, from +3.4 up.", "Band gap (r²SCAN): 1.63 eV, from the top of the valence bands at M in the majority spin to the bottom of the conduction bands at A in the other. The least direct gap within one spin is 1.84 eV, at M."]}, "run_times": {"this_calculation": ["r²SCAN single point, 7 runs (28 atoms): from 27 s (16 k-points, light settings) to 43 s (24 k-points, spin-polarised) on 4 vCPUs (Intel Xeon), summing to 4.0 min.", "r²SCAN single point, 5 runs (56 atoms, 8 k-points, spin-polarised, light settings): 9 to 18 s each on 16 vCPUs, summing to 68 s.", "r²SCAN relaxation, 5 runs (spin-polarised): from 14 s (28 atoms, 128 k-points, 2 steps) to 90 s (56 atoms, 64 k-points, 6 steps) on 16 vCPUs, summing to 3.1 min.", "r²SCAN single point with band energies, 2 runs (28 atoms, 128 k-points, spin-polarised): 20 s (bands at 24 k-points) and 20 s (bands at 6 k-points) on 16 vCPUs.", "Together these used 94 vCPU-minutes."]}}